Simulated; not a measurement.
{"formula": "CdCr2Se4", "space_group": "Fd-3m", "property": "the elastic constants, and the bulk, shear and Young's moduli", "method": {"name": "small strains, starting from the crystal as relaxed in revPBE", "program": "our DFT code", "run_in": "revPBE", "as_run": ["Our DFT code strained the relaxed crystal, in revPBE."], "in_general": "The cell is strained slightly along each independent direction, its atoms are relaxed, and the elastic constants are read from the stresses, in the ground state's own method and magnetic order. The moduli are Hill's means for a dense polycrystal at 0 K. They say how a perfect crystal gives at first, and nothing of when it yields or breaks. Our DFT code, VASP or ABINIT gives the forces and stresses, and our own scripts fit the constants to them. Outside our DFT code they also relax the atoms, and they correct VASP's stress for its cutoff."}, "notes": ["Our DFT code strained the relaxed crystal, in revPBE."], "values": {"bulk_modulus_in_GPa": 61, "shear_modulus_in_GPa": 25, "Young's_modulus_in_GPa": 65}, "structure": {"origin_choice": 2, "cell": {"a": 10.955}, "sites": [["Cd", "8a", 0.125, 0.125, 0.125], ["Cr", "16d", 0.5, 0.5, 0.5], ["Se", "32e", 0.2657, 0.2657, 0.2657]], "relaxed_in": "revPBE", "starting_structure": "a measured one from the Crystallography Open Database"}, "notes_on_the_results": {"notes": ["Elastic constants in GPa (atoms relaxed under strains of about 1%): C₁₁ = 83.1, C₁₂ = 49.5, C₄₄ = 32.1.", "A polycrystal, by Hill's mean: bulk modulus 60.7 GPa, shear modulus 24.8 GPa, Young's modulus 65.4 GPa, Poisson's ratio 0.32."]}, "run_times": {"this_calculation": ["Our DFT code, revPBE relaxation in a fixed cell for the elastic constants, 3 runs (14 atoms, 6×6×6 k-mesh, spin-polarised): from 27 s (1 step) to 2.8 min (4 steps) on 16 vCPUs (Intel Xeon), summing to 4.7 min."]}}